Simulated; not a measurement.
{"material": "HfO2 with Al on 6.25% of the cation sites and compensating vacancies on 1.56% of the O sites, as a (111) film at 0% biaxial strain", "series": ["Fluorite oxides with 2 Al on cation sites and 1 anion vacancy, in a cell of 32 formula units, as a (111) film at 0% strain: the host changes", "HfO2 with 2 X on cation sites and 1 anion vacancy, in a cell of 32 formula units, as a (111) film at 0% strain: the element X changes", "HfO2 with 2n Al on cation sites and n anion vacancies, in a cell of 32 formula units, as a (111) film at 0% strain: the number n changes", "HfO2 with 2 Al on cation sites and 1 anion vacancy, in a cell of 32 formula units, as a (111) film: the strain changes"], "method": "Plane-wave PAW DFT in our DFT code, with static nuclei, in a neutral periodic cell of 32 formula units, Hf30Al2O63. Structures were searched with the learned potential PET-MAD, which also proposed the steps, and relaxed on r²SCAN+rVV10's forces at the k-point (¼, ¼, ¼). Values in r²SCAN, PBEsol and LDA are each relaxed again in that functional, on its own lattice, and HSE06's are single points on the r²SCAN+rVV10 structures. Energies, gaps and charges are taken on four k-points that include Γ, after a search for lower electronic states, which also tries spin in the main method, and in the others if the gap is narrow. A gap is between the last filled and the first empty level there, a defect's included. The smooth cutoff is centred at 570 eV, or 510 eV in HSE06. The film is a bulk cell with no surfaces, whose plane is held at this strain from the same composition's stress-free polar phase (positive is tensile). It can stretch and shear out of that plane. The polar phase's long axis is a, its polar and spacer layers alternate along b, and its polar axis is c. Space groups are those of the pure oxides. The starting state was tested for a plateau by relaxing its atoms further, towards 0.001 eV/Å, and then its cell if they moved, and any fall of over 0.5 meV per formula unit was kept. The reversed states and any minimum on a route weren't tested so. The cations are in one fixed quasi-random arrangement. Coordinations are Hoppe's effective ones, with their weighted bond lengths. The dopants' and vacancies' sites aren't searched again in the reversed state, so it can differ in energy. Uniform reversal is a climbing elastic band on which the rows of anions along c are held in step, as is the ions' net shift along a and b. The atoms are otherwise free. A barrier is its top over the starting state. That top wasn't tested for a second unstable direction, so a lower way may lie beside it. The polarisation is half the charge that a reversal moves along c, by Berry phases. Those phases, and the images' and the reversed state's energies, are at (¼, ¼, ¼). The steepest slope is the field along c at which the band's own path would run downhill throughout. Nothing is relaxed in a field, so it only estimates the intrinsic coercive field. Real films switch by nuclei and moving walls, at lower fields. The free path holds no atoms, and its barrier depends on the cell's size. It was searched with PET-MAD, on which its way between the saddles rests. The other methods have only the saddle that is highest in the main one.", "known_errors": ["The checks against measurements give mean differences, for r²SCAN+rVV10 unless another method is named. Our marks were set beforehand. A value's is in brackets, and changes between compositions or stresses have to be within 50% of their size, with 80% going the right way.", "The polarisation by the tetragonal route, against spontaneous ones inferred from Y-doped HfO2 films: 12% off on 3 values (mark 20%). This met our marks.", "That polarisation, against √3 times the remanent one of (111) HfO2 films with Ce, Y or Zr: 2.1 times as large on 5 values (mark 20%); the changes are 46% off; 2 of 2 go the right way. This missed our marks. A remanent value counts only the part of a film that is polar and switches.", "The steepest slope of a uniform reversal's energy against its polarisation, on the route where it's least, against the coercive fields along c of (111) HfO2 films with Ce, Y or Zr: 7.7 times as large on 5 values (mark 50%). This missed our marks. Films switch by nuclei and moving walls.", "Barriers have no measured values. Other dopants weren't checked, nor the effects of vacancies or strain.", "VASP's r²SCAN+rVV10 differs by 4% on 22 barriers (of 74 meV per formula unit on average).", "In undoped crystals, on 24 barriers (of 106 meV per formula unit on average), the differences from the RPA are 5% for r²SCAN+rVV10, 7% for r²SCAN, 5% for PBEsol, 9% for LDA and 12% for HSE06.", "The free path is searched twice, the second time harder, and the lower sound one is kept. ", "Our DFT code warns that the Berry phases' mesh is coarse, but 2×2×4 k-points changed 15 polarisations by 0.3% at most.", "Another quasi-random arrangement of the dopants changed 48 uniform barriers by 11% on average, and 37 meV per formula unit at most."], "starting_state": {"r²SCAN+rVV10": {"a_b_c_A": [5.227, 4.998, 5.023], "angles_deg": [90.1, 90.1, 90.0], "volume_per_cation_site_A3": 32.81, "by_element": {"Al": {"coordination": 5.0, "bond_A": 1.901, "bader_charge_e": 2.59}, "Hf": {"coordination": 6.6, "bond_A": 2.122, "bader_charge_e": 2.73}, "O": {"coordination": 3.3, "bond_A": 2.106, "bader_charge_e": -1.38}}, "mean_anion_shifts_from_fluorite_A": {"tetragonal_along_a": 0.354, "polar_along_c": 0.242, "antipolar_along_c": 0.254}, "mean_stress_in_the_plane_GPa": -0.4}, "gap_eV": {"r²SCAN+rVV10": 4.26, "HSE06": 5.4}}, "uniform_reversal": {"by the tetragonal structure": {"motion": "The threefold oxygens go back through their fluorite sites, and the same layers end polar.", "barrier_meV_per_formula_unit": {"r²SCAN+rVV10": 55.9, "r²SCAN": 50.4, "PBEsol": 51.8, "LDA": 56.6, "HSE06": 45.9}, "polarisation_uC_per_cm2": {"r²SCAN+rVV10": 44.3, "r²SCAN": 41.6, "PBEsol": 45.3, "LDA": 48.3}, "steepest_slope_as_a_field_there_and_back_MV_per_cm": {"r²SCAN+rVV10": [11.9, 7.2], "r²SCAN": [10.9, 6.1], "PBEsol": [11.6, 7.3], "LDA": [12.3, 7.8]}, "reversed_state's_energy_meV_per_formula_unit": {"r²SCAN+rVV10": 38.0, "r²SCAN": 35.9, "PBEsol": 34.0, "LDA": 37.4}, "r²SCAN+rVV10": {"tetragonal_minimum": "a distorted one, in which only 42% of the Hf and Zr that could have eight bonds keep them", "polarisation_normal_to_the_film_uC_per_cm2": 25.8, "anions'_mean_travel_against_the_cations_A": 0.475, "effective_charge_of_an_anion_over_that_travel_e": -1.94, "images": {"charge_switched_uC_per_cm2": [0.0, 6.5, 13.3, 20.6, 27.9, 39.0, 50.0, 54.3, 61.2, 69.4, 74.9, 81.4, 88.6], "energy_meV_per_formula_unit": [0.0, 7.4, 23.4, 37.3, 41.7, 36.8, 31.9, 36.7, 49.5, 56.2, 53.4, 44.1, 38.0], "largest_force_left_eV_per_A": 0.03}}, "top": {"r²SCAN+rVV10": {"a_b_c_A": [5.258, 5.03, 5.054], "angles_deg": [89.4, 89.4, 89.2], "volume_per_cation_site_A3": 33.42, "by_element": {"Al": {"coordination": 4.6, "bond_A": 1.884, "bader_charge_e": 2.6}, "Hf": {"coordination": 6.1, "bond_A": 2.11, "bader_charge_e": 2.73}, "O": {"coordination": 3.1, "bond_A": 2.095, "bader_charge_e": -1.38}}, "mean_anion_shifts_from_fluorite_A": {"tetragonal_along_a": 0.352, "polar_along_c": -0.126, "antipolar_along_c": -0.149}, "mean_stress_in_the_plane_GPa": 2.1}, "gap_eV": {"r²SCAN+rVV10": 4.29, "HSE06": 5.43}}}, "with the layers changing roles": {"motion": "The spacer layers turn polar as the polar ones turn into spacers. Halfway is the Pbcn structure, or the tetragonal one where the antipolar shift vanishes.", "barrier_meV_per_formula_unit": {"r²SCAN+rVV10": 61.7, "r²SCAN": 42.7, "PBEsol": 59.4, "HSE06": 35.6}, "HSE06_along_the_band": {"about": "The r²SCAN+rVV10 top is image 5, where the start is 0. HSE06 was run on each inner image whose r²SCAN+rVV10 energy over the start is positive and exceeds 80% of HSE06's at that top, and its highest counts as its top. Its own path wasn't relaxed.", "energy_by_image_meV_per_formula_unit": {"3": 29.6, "4": 35.6, "5": 33.6, "6": 30.8, "7": 31.2, "8": 32.3, "9": 34.2, "10": 28.2, "11": 20.0}}, "another_way": "In r²SCAN+rVV10 this band keeps an antipolar shift halfway, as the Pbcn structure does. A second band to the same state, begun by the tetragonal structure, has a barrier of 55.4 meV per formula unit. So this route's other values aren't for the lowest way to that state.", "polarisation_uC_per_cm2": {"r²SCAN+rVV10": 43.0, "r²SCAN": 40.5, "PBEsol": 44.0, "LDA": 47.0}, "steepest_slope_as_a_field_there_and_back_MV_per_cm": {"r²SCAN+rVV10": [11.8, 9.7], "r²SCAN": [10.2, 6.8], "PBEsol": [11.5, 9.8]}, "reversed_state's_energy_meV_per_formula_unit": {"r²SCAN+rVV10": 23.4, "r²SCAN": 21.3, "PBEsol": 23.2, "LDA": 26.5}, "no_field": "In LDA the band takes another way, or is too irregular for one.", "antipolar_shift_near_halfway_A": {"r²SCAN+rVV10": 0.26, "r²SCAN": 0.29, "PBEsol": 0.26, "LDA": 0.05}, "r²SCAN+rVV10": {"polarisation_normal_to_the_film_uC_per_cm2": 25.1, "anions'_mean_travel_against_the_cations_A": 0.461, "effective_charge_of_an_anion_over_that_travel_e": -1.94, "images": {"charge_switched_uC_per_cm2": [0.0, 7.5, 16.5, 25.6, 34.4, 42.8, 48.5, 53.7, 56.1, 64.3, 71.5, 79.0, 86.0], "energy_meV_per_formula_unit": [0.0, 7.0, 25.9, 46.6, 59.2, 62.0, 61.0, 60.1, 59.8, 55.5, 43.7, 29.5, 23.4], "largest_force_left_eV_per_A": 0.04}}, "top": {"r²SCAN+rVV10": {"a_b_c_A": [5.405, 4.97, 5.102], "angles_deg": [89.5, 87.3, 88.2], "volume_per_cation_site_A3": 34.21, "by_element": {"Al": {"coordination": 4.9, "bond_A": 1.875, "bader_charge_e": 2.59}, "Hf": {"bond_A": 2.09, "bader_charge_e": 2.73}, "O": {"bond_A": 2.074, "bader_charge_e": -1.38}}, "mean_anion_shifts_from_fluorite_A": {"tetragonal_along_a": 0.434, "polar_along_c": 0.015, "antipolar_along_c": 0.256}, "mean_stress_in_the_plane_GPa": -0.1}, "gap_eV": {"r²SCAN+rVV10": 4.27, "HSE06": 5.43}}}, "across the cation planes": {"motion": "The threefold oxygens go on through a plane of cations, by the Pbcm structure. That moves charge the opposite way to the other two routes.", "barrier_meV_per_formula_unit": {"r²SCAN+rVV10": 158.0, "r²SCAN": 171.7, "PBEsol": 156.2, "LDA": 151.9, "HSE06": 183.7}, "polarisation_uC_per_cm2": {"r²SCAN+rVV10": 72.4, "r²SCAN": 74.0, "PBEsol": 71.4, "LDA": 70.6}, "steepest_slope_as_a_field_there_and_back_MV_per_cm": {"r²SCAN+rVV10": [19.1, 16.8], "r²SCAN": [19.7, 17.7], "PBEsol": [18.9, 17.3], "LDA": [19.8, 18.5]}, "reversed_state's_energy_meV_per_formula_unit": {"r²SCAN+rVV10": 13.9, "r²SCAN": 13.7, "PBEsol": 12.2, "LDA": 12.6}, "r²SCAN+rVV10": {"polarisation_normal_to_the_film_uC_per_cm2": 42.2, "anions'_mean_travel_against_the_cations_A": 0.742, "effective_charge_of_an_anion_over_that_travel_e": -2.03, "images": {"charge_switched_uC_per_cm2": [0.0, 6.9, 17.7, 32.7, 52.6, 75.7, 94.9, 111.5, 125.6, 137.0, 144.7], "energy_meV_per_formula_unit": [0.0, 8.0, 44.4, 91.9, 135.1, 157.8, 142.4, 105.3, 60.0, 25.0, 13.9], "largest_force_left_eV_per_A": 0.06}}, "top": {"r²SCAN+rVV10": {"a_b_c_A": [5.233, 4.944, 4.986], "angles_deg": [91.2, 90.4, 90.5], "volume_per_cation_site_A3": 32.24, "by_element": {"Al": {"coordination": 5.1, "bond_A": 1.917, "bader_charge_e": 2.59}, "Hf": {"coordination": 6.2, "bond_A": 2.117, "bader_charge_e": 2.71}, "O": {"coordination": 3.1, "bond_A": 2.091, "bader_charge_e": -1.38}}, "mean_anion_shifts_from_fluorite_A": {"tetragonal_along_a": 0.362, "polar_along_c": 0.626, "antipolar_along_c": 0.626}, "mean_stress_in_the_plane_GPa": 1.8}, "gap_eV": {"r²SCAN+rVV10": 4.03, "HSE06": 5.18}}}}, "easiest_uniform_route": {"r²SCAN+rVV10": "with the layers changing roles or by the tetragonal structure (within 2 meV)", "r²SCAN": "with the layers changing roles", "note": "r²SCAN+rVV10 counts the second band with the layers changing roles. The other methods have only the first bands."}, "lowest_free_path_found": {"search": "PET-MAD relaxed 14 paths, towards 3 reversed states. The one that was kept, by its r²SCAN+rVV10 top, began as the route by the tetragonal structure, taken as a moving front. It has 3 high summits in PET-MAD, of which r²SCAN+rVV10 refined 1. No path began from the second, lower band with the layers changing roles, which might have led to a lower one.", "barrier_meV_per_formula_unit": {"r²SCAN+rVV10": 44.3, "r²SCAN": 40.8, "PBEsol": 40.6, "LDA": 44.7, "HSE06": 37.6}, "r²SCAN+rVV10": {"barrier_eV_per_cell": 1.42, "barrier_over_the_lowest_uniform_one": 0.8, "rows_of_oxygen_at_the_top": {"under a fifth of the way": 0, "on their way": 2, "over four fifths of the way": 6}}, "top": {"r²SCAN+rVV10": {"a_b_c_A": [5.246, 5.02, 5.036], "angles_deg": [89.7, 89.7, 89.5], "volume_per_cation_site_A3": 33.16, "by_element": {"Al": {"coordination": 4.9, "bond_A": 1.902, "bader_charge_e": 2.6}, "Hf": {"coordination": 6.3, "bond_A": 2.114, "bader_charge_e": 2.73}, "O": {"coordination": 3.2, "bond_A": 2.099, "bader_charge_e": -1.38}}, "mean_anion_shifts_from_fluorite_A": {"tetragonal_along_a": 0.35, "polar_along_c": -0.151, "antipolar_along_c": -0.172}, "mean_stress_in_the_plane_GPa": 0.3}, "gap_eV": {"r²SCAN+rVV10": 4.34, "HSE06": 5.5}}}, "changes": {"from": "HfO2 with Al on 6.25% of the cation sites and compensating vacancies on 1.56% of the O sites, stress-free", "the barrier to uniform reversal by the tetragonal structure, in meV per formula unit": {"r²SCAN+rVV10": -4.2, "r²SCAN": -5.4, "PBEsol": -4.3, "LDA": -3.4, "HSE06": -8.5, "methods_agree_on_the_sign": "yes"}, "the barrier to uniform reversal with the layers changing roles, in meV per formula unit": {"r²SCAN+rVV10": -13.6, "r²SCAN": -9.6, "PBEsol": -16.0, "HSE06": -7.3, "methods_agree_on_the_sign": "yes among these, but there is no value in LDA", "note": "The other case's record lists a doubt on this."}, "the barrier to uniform reversal across the cation planes, in meV per formula unit": {"r²SCAN+rVV10": 3.4, "r²SCAN": 3.1, "PBEsol": 3.0, "LDA": 4.2, "HSE06": 0.0, "methods_agree_on_the_sign": "too close to tell"}, "the barrier on the lowest free path found, in meV per formula unit": {"methods_agree_on_the_sign": "yes", "note": "In the other case the free path's top may not be its true saddle. The two paths lead to different reversed states, by different routes, which the methods can rank differently."}, "the polarisation that reverses by the tetragonal structure, in μC/cm²": {"r²SCAN+rVV10": -0.2, "r²SCAN": -0.3, "PBEsol": -0.1, "LDA": 0.0, "methods_agree_on_the_sign": "too close to tell"}, "the polarisation that reverses across the cation planes, in μC/cm²": {"r²SCAN+rVV10": 0.0, "r²SCAN": 0.1, "PBEsol": 0.0, "LDA": -0.1, "methods_agree_on_the_sign": "too close to tell"}}, "r²SCAN+rVV10_structure_at_the_top_by_the_tetragonal_structure": {"cell_A": [[10.517, 0.064, 0.043], [0.071, 10.06, 0.043], [0.071, 0.064, 10.108]], "fractional_positions": {"Al": "0.9888 0.9884 0.0132; 0.2781 0.5064 0.2812", "Hf": "0.0044 0.0020 0.5192; 0.0021 0.2375 0.2540; 0.0154 0.2305 0.7768; 0.9825 0.4967 0.0109; 0.9885 0.4983 0.5058; 0.0041 0.7507 0.2629; 0.9922 0.7376 0.7661; 0.2675 0.0175 0.2870; 0.2672 0.0188 0.7700; 0.2486 0.2587 0.0358; 0.2313 0.2740 0.5120; 0.2599 0.5052 0.7816; 0.2459 0.7359 0.0519; 0.2335 0.7450 0.5279; 0.4840 0.0028 0.0301; 0.4921 0.0041 0.5325; 0.5146 0.2464 0.2827; 0.5128 0.2449 0.7820; 0.4916 0.5052 0.0284; 0.4857 0.5049 0.5255; 0.5076 0.7497 0.2791; 0.5022 0.7455 0.7770; 0.7654 0.9974 0.2756; 0.7657 0.9997 0.7763; 0.7389 0.2336 0.0220; 0.7405 0.2384 0.5226; 0.7604 0.5007 0.2707; 0.7568 0.4982 0.7666; 0.7407 0.7458 0.0237; 0.7395 0.7412 0.5265", "O": "0.1613 0.1346 0.1657; 0.1029 0.1408 0.4051; 0.1550 0.1299 0.6505; 0.1048 0.0792 0.9022; 0.0794 0.3558 0.1056; 0.1646 0.4063 0.3771; 0.0735 0.3571 0.6173; 0.1672 0.3490 0.8665; 0.1639 0.6253 0.1917; 0.0776 0.6613 0.4309; 0.1426 0.6212 0.6668; 0.1026 0.6384 0.9173; 0.0848 0.8587 0.0949; 0.1628 0.8843 0.3855; 0.0933 0.8725 0.6515; 0.4031 0.1384 0.1569; 0.3586 0.1427 0.4137; 0.4031 0.1264 0.6668; 0.3569 0.1368 0.9091; 0.3265 0.4092 0.1322; 0.4123 0.3936 0.3730; 0.3305 0.3969 0.6279; 0.4156 0.3897 0.8802; 0.4040 0.6425 0.1481; 0.3433 0.6340 0.3973; 0.3911 0.6370 0.6504; 0.3502 0.6339 0.9050; 0.3321 0.8964 0.1342; 0.4211 0.8980 0.3763; 0.3347 0.8936 0.6239; 0.3947 0.8859 0.8812; 0.6506 0.1058 0.1493; 0.6082 0.1089 0.4010; 0.6507 0.1070 0.6496; 0.6058 0.1059 0.9009; 0.5786 0.3470 0.1151; 0.6700 0.3494 0.3639; 0.5748 0.3466 0.6145; 0.6711 0.3467 0.8640; 0.6507 0.6034 0.1327; 0.5983 0.6059 0.3861; 0.6394 0.6054 0.6360; 0.5987 0.6055 0.8841; 0.5827 0.8523 0.1200; 0.6689 0.8516 0.3726; 0.5840 0.8517 0.6243; 0.6627 0.8532 0.8703; 0.9098 0.1078 0.1319; 0.8564 0.1391 0.3858; 0.9016 0.1289 0.6409; 0.8568 0.1390 0.8869; 0.8333 0.3778 0.1145; 0.9200 0.3949 0.3533; 0.8232 0.3945 0.6036; 0.9209 0.3956 0.8524; 0.9030 0.6198 0.1489; 0.8447 0.6326 0.3939; 0.8895 0.6258 0.6464; 0.8481 0.6296 0.8952; 0.8386 0.8673 0.1375; 0.9200 0.8966 0.3753; 0.8428 0.8781 0.6293; 0.9188 0.8887 0.8826"}}, "notes_on_the_results": {"doubts": ["In LDA the band with the layers changing roles settled on another way than in r²SCAN+rVV10, so its top (54.3 meV per formula unit) isn't counted as this route's barrier."]}, "run_times": ["tighter r²SCAN+rVV10 relaxations of the phases in our DFT code, 6 runs (95 atoms): 80 to 175 s each on 8 vCPUs (AMD EPYC 9755, Intel Xeon).", "one route's r²SCAN+rVV10 relaxations and elastic bands in our DFT code, with starts and steps from PET-MAD, 5 runs (95 atoms): 734 to 1,140 s each on 8 vCPUs (AMD EPYC, Intel Xeon).", "a search for paths with PET-MAD, and its r²SCAN+rVV10 saddles in our DFT code, 2 runs (95 atoms): 1,352 to 1,704 s each on 16 vCPUs (AMD EPYC, Intel Xeon).", "r²SCAN+rVV10 single points in our DFT code, with a search for lower electronic states and Bader charges (95 atoms): 4,165 s on 8 vCPUs (Intel Xeon).", "the phases, bands and saddle relaxed again in r²SCAN, in our DFT code, with steps from PET-MAD (95 atoms): 2,549 s on 8 vCPUs (Intel Xeon).", "tighter r²SCAN relaxations of the phases in our DFT code (95 atoms): 744 s on 8 vCPUs (Intel Xeon).", "r²SCAN single points in our DFT code, with a search for lower electronic states (95 atoms): 1,387 s on 8 vCPUs (Intel Xeon).", "the phases, bands and saddle relaxed again in PBEsol, in our DFT code, with steps from PET-MAD (95 atoms): 5,017 s on 8 vCPUs (Intel Xeon).", "tighter PBEsol relaxations of the phases in our DFT code (95 atoms): 245 s on 8 vCPUs (Intel Xeon).", "PBEsol single points in our DFT code, with a search for lower electronic states (95 atoms): 318 s on 8 vCPUs (Intel Xeon).", "the phases, bands and saddle relaxed again in LDA, in our DFT code, with steps from PET-MAD (95 atoms): 2,531 s on 8 vCPUs (AMD EPYC).", "tighter LDA relaxations of the phases in our DFT code (95 atoms): 369 s on 8 vCPUs (Intel Xeon).", "LDA single points in our DFT code, with a search for lower electronic states (95 atoms): 426 s on 8 vCPUs (Intel Xeon).", "HSE06 single points in our DFT code, with a search for lower electronic states (95 atoms): 2,782 s on 16 vCPUs (AMD EPYC).", "r²SCAN+rVV10 single points in our DFT code, with a search for lower electronic states and Berry phases (95 atoms): 6,212 s on 8 vCPUs (Intel Xeon).", "r²SCAN single points in our DFT code, with a search for lower electronic states and Berry phases (95 atoms): 2,582 s on 8 vCPUs (Intel Xeon).", "PBEsol single points in our DFT code, with a search for lower electronic states and Berry phases (95 atoms): 1,096 s on 8 vCPUs (Intel Xeon).", "LDA single points in our DFT code, with a search for lower electronic states and Berry phases (95 atoms): 519 s on 8 vCPUs (AMD EPYC).", "r²SCAN+rVV10 single points in our DFT code, with a search for lower electronic states (95 atoms): 353 s on 8 vCPUs (Intel Xeon).", "HSE06 single points in our DFT code, with a search for lower electronic states, 2 runs (95 atoms): 14 to 80 s each on one H100."]}